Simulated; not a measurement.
{"formula": "TiIrPtZn", "space_group": "F-43m", "property": "Mössbauer parameters", "of": {"nucleus": "193Ir"}, "method": {"name": "r²SCAN", "program": "dft", "known_error": "In our tests its isomer shifts missed 7 measured ones by 0.12 mm/s on average, of a range of 2.5, but none was in an alloy."}, "notes": ["The parameters are for atoms at rest. They are calculated with harder PAW data than usual. Velocities are for the γ ray of 73 keV.", "The isomer shift is against Ir metal, from the density at the nucleus by a straight line that is fitted to the measured shifts of 7 sites. So few sites make the known error itself unsure, and five of them are complex ions, which we calculated in salts of our own choice.", "The values leave out spin–orbit coupling."], "structure": {"cell": {"a": 6.147}, "sites": [["Ti", "4a", 0, 0, 0], ["Ir", "4c", 0.25, 0.25, 0.25], ["Pt", "4d", 0.75, 0.75, 0.75], ["Zn", "4b", 0.5, 0.5, 0.5]], "relaxed_in": "r²SCAN", "starting_structure": "a calculated one from the Alexandria database"}, "values": {"sites": {"Ir": {"isomer_shift_mm_per_s": 0.38, "quadrupole_splitting_mm_per_s": 0}}}, "ground_state": {"method": "r²SCAN", "program": "dft", "energy_above_hull_meV_per_atom": 103, "magnetic_order": "none"}, "notes_on_the_results": {"notes": ["By Löwdin's projections, Ir's d orbitals hold 8.23 electrons. These counts move charge from anions to cations, so they compare only between sites with like neighbours, and to about 0.03 electron."]}, "run_times": {"this_property": ["r²SCAN single point with electric field gradients, 2 runs (4 atoms, 800 eV cutoff): 69 s (19×19×19 k-mesh) and 3.1 min (26×26×26 k-mesh) on 4 vCPUs (Intel Xeon).", "r²SCAN single point (4 atoms, 15×15×15 k-mesh): 25 s on 4 vCPUs (Intel Xeon).", "Together these used 19 vCPU-minutes."]}}